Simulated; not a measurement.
{"formula": "C9H12N6O5", "space_group": "P-1", "property": "orbital make-up of the electronic states", "method": {"name": "r²SCAN+rVV10, with Löwdin's projections of the states", "program": "our DFT code", "known_error": "In our tests on 61 crystals, our DFT code and VASP agreed within 0.05 eV on a centre and 1 point on a share nine times in ten, but another choice of orbitals often changes a share by 10 to 60% of itself, and typically moves a centre by 0.1 eV, or by 0.3 for an early metal's d and 0.7 for a metal's p."}, "notes": ["Our DFT code projects the states on free atoms' orbitals, made orthogonal by Löwdin's method, and our own script averages over energy, so counts and shares are approximate.", "A shell's centre is the mean energy of the middle 80% of its filled states, over all its element's atoms, and its marks are the means around their 10% and 90% points. Its count includes its share of the bonds, so a formally empty shell has one too.", "Energies are from the valence-band top, and states are counted down to −12 eV. A shell may have gaps between its marks, so its centre is a mean and needn't be a level. Weight in a distant band can pull a mark far out, and the centre too.", "The shares of the highest filled and the lowest empty state are means over any states that are degenerate with them. Those within 0.3 eV can differ, since a flatter band nearby can outweigh that state.", "The rest of the states lies in shells that aren't named, such as most elements' outer s, or in no orbital, as between the atoms.", "The remaining notes are on the crystal's structure and ground state.", "In a crystal of molecules, the gap in r²SCAN+rVV10 was typically 35 to 45% narrower than by G₀W₀ in our tests."], "caution": "Some of these results are doubtful; see the notes after them.", "structure": {"cell": {"a": 7.41, "b": 8.112, "c": 9.557, "alpha": 80.31, "beta": 89.08, "gamma": 75.64}, "sites": [["C", "2i", 0.0052, 0.2666, 0.0059], ["C", "2i", 0.0793, 0.8594, 0.1722], ["C", "2i", 0.1565, 0.0215, 0.6649], ["C", "2i", 0.1828, 0.6976, 0.9448], ["C", "2i", 0.1887, 0.1582, 0.5436], ["C", "2i", 0.2304, 0.4416, 0.4643], ["C", "2i", 0.3212, 0.7574, 0.0143], ["C", "2i", 0.3964, 0.8926, 0.2091], ["C", "2i", 0.4148, 0.3904, 0.3918], ["H", "2i", 0.0993, 0.3657, 0.1594], ["H", "2i", 0.1246, 0.9862, 0.334], ["H", "2i", 0.1176, 0.4731, 0.3847], ["H", "2i", 0.18, 0.9002, 0.6248], ["H", "2i", 0.1998, 0.3299, 0.6782], ["H", "2i", 0.2296, 0.5564, 0.5101], ["H", "2i", 0.2548, 0.0058, 0.7526], ["H", "2i", 0.2698, 0.2869, 0.038], ["H", "2i", 0.355, 0.0312, 0.2089], ["H", "2i", 0.4102, 0.8231, 0.3181], ["H", "2i", 0.4642, 0.5673, 0.7855], ["H", "2i", 0.472, 0.1394, 0.8439], ["O", "2i", 0.1398, 0.5507, 0.773], ["O", "2i", 0.1958, 0.1345, 0.419], ["O", "2i", 0.408, 0.4698, 0.2591], ["O", "2i", 0.447, 0.7094, 0.5486], ["O", "2i", 0.4825, 0.7393, 0.9759], ["N", "2i", 0.0328, 0.9362, 0.285], ["N", "2i", 0.051, 0.19, 0.8921], ["N", "2i", 0.1369, 0.3087, 0.073], ["N", "2i", 0.2059, 0.3072, 0.5768], ["N", "2i", 0.2484, 0.6087, 0.841], ["N", "2i", 0.2599, 0.84, 0.1289]], "relaxed_in": "r²SCAN+rVV10", "starting_structure": "a measured one from the Crystallography Open Database"}, "values": {"filled_shells": {"C 2p": {"electrons_per_atom": 2.3, "centre_eV": -6.22, "lower_mark_eV": -9.9, "upper_mark_eV": -2.8}, "H 1s": {"electrons_per_atom": 0.6, "centre_eV": -6.47, "lower_mark_eV": -10.2, "upper_mark_eV": -3.5}, "O 2p": {"electrons_per_atom": 4.6, "centre_eV": -3.87, "lower_mark_eV": -7.9, "upper_mark_eV": -0.9}, "N 2p": {"electrons_per_atom": 3.5, "centre_eV": -5.4, "lower_mark_eV": -10.2, "upper_mark_eV": -1.2}}, "shares_within_0.3_eV_of_the_valence_band_top_percent": {"O 2p": 59, "N 2p": 25, "C 2p": 5, "H 1s": 2, "the rest": 9}, "shares_within_0.3_eV_of_the_conduction_band_bottom_percent": {"N 2p": 46, "O 2p": 26, "C 2p": 25, "H 1s": 1, "the rest": 3}, "shares_of_the_highest_filled_state_percent": {"O 2p": 59, "N 2p": 25, "C 2p": 6, "H 1s": 2, "the rest": 8}, "shares_of_the_lowest_empty_state_percent": {"N 2p": 44, "O 2p": 26, "C 2p": 26, "H 1s": 1, "the rest": 3}}, "ground_state": {"method": "r²SCAN+rVV10", "program": "our DFT code", "energy_above_hull_meV_per_atom": 204, "magnetic_order": "none"}, "notes_on_the_results": {"notes": ["What a shell has below the lowest energy that is counted, as in the 2s bands of N, O and F, is left out, so its count can be short. That limit may run through a band here, so the marks and centres of H 1s and N 2p may depend on it."]}, "run_times": {"this_property": ["Our DFT code, r²SCAN+rVV10 single point with density of states (64 atoms, 48 k-points, 336-point k-mesh for the density of states): 3.6 min on 16 vCPUs (Intel Xeon)."]}}